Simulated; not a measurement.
{"formula": "Ba5Zn2In", "space_group": "I4/mcm", "property": "magnetic moments under pressure", "method": {"name": "r²SCAN, from cells of slightly less and more volume with the shape and atoms relaxed, at 0 K", "program": "dft", "known_error": "In our tests of r²SCAN on three strongly magnetic metals, the net moment's fall with pressure was within 12% of the measured one in two of them, but three times too small in YFe₂, and in 29 crystals whose d ln m/d ln V was 1 or more, another meta-GGA found no magnetic order in half, and typically differed by a factor of two in the rest."}, "caution": "The crystal's structure or ground state is in some doubt; see the notes after the results.", "values": {"log_moment_slope_with_log_volume": 0.7, "hydrostatic_bulk_modulus_GPa": 17.8}, "structure": {"cell": {"a": 8.721, "c": 17.96}, "sites": [["Ba", "4c", 0, 0, 0], ["Ba", "16l", 0.1851, 0.6851, 0.1452], ["Zn", "8h", 0.3995, 0.8995, 0], ["In", "4a", 0, 0, 0.25]], "relaxed_in": "r²SCAN", "starting_structure": "a calculated one from the Alexandria database"}, "ground_state": {"method": "r²SCAN", "program": "dft", "energy_above_hull_meV_per_atom": 23, "magnetic_order": "ferrimagnetic"}, "notes_on_the_results": {"notes": ["With 2% less and more volume (steps of 0.02 in ln V), and the shape and atoms relaxed, in the same magnetic order, the pressure changes by +0.37 and −0.34 GPa, which is a bulk modulus of 17.8 GPa. Each 1% of volume changes a by 0.33% and c by 0.34%.", "The integral of the spin density's size, which is 0.28 μB per atom, changes by −1.47% when squeezed and by +1.32% when stretched, so d ln m/d ln V is 0.70. The net moment changes by +0.006 and −0.006 μB per formula unit.", "The remaining notes are on the crystal's structure and ground state.", "DFT often gives a metal weak moments that the real one lacks, so this one's may not be real.", "In its magnetic order, a distortion strains the crystal by up to 2.0% and shifts atoms by up to 0.07 Å, which is averaged out in the structure that is given."]}, "run_times": {"this_property": ["r²SCAN relaxation in a fixed cell, 8 runs (16 atoms, 128 k-points, spin-polarised): from 72 s (2 steps) to 6.9 min (3 steps) on 16 vCPUs, summing to 33 min."]}}